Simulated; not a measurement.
{"formula": "Mn2Al5", "space_group": "C2/m", "property": "magnetic ordering temperature, exchange couplings and magnons", "method": {"name": "r²SCAN linear response, with a classical Monte Carlo", "program": "The DFT code and UppASD 6.0.2"}, "notes": ["These values belong to the calculated collinear order, which may well not be the real one, and another order would have others.", "The spins are turned slightly, with all the electrons free to relax, and the energy is mapped on E = −Σ J e·e over pairs of unit vectors, so a positive J favours parallel spins.", "The model leaves out anisotropy, which can hold a collinear order against a small gain.", "The Curie–Weiss temperature is much rougher than an ordering temperature, and can have the wrong sign where couplings compete.", "A coupling's neighbours are the number of such pairs that an atom of its first site has, on average.", "The remaining notes are on the crystal's structure and ground state.", "r²SCAN can give a metal moments that are too large, or that the real one lacks, and can choose the wrong order."], "caution": "Some of these results are doubtful; see the notes after them.", "structure": {"cell": {"a": 8.592, "b": 3.861, "c": 6.255, "beta": 101.15}, "sites": [["Mn", "4i", 0.2888, 0, 0.844], ["Al", "2a", 0, 0, 0], ["Al", "4i", 0.1448, 0, 0.428], ["Al", "4i", 0.4228, 0, 0.2661]], "relaxed_in": "r²SCAN", "starting_structure": "a calculated one from the Alexandria database"}, "values": {"neel_temperature_K": null, "mean_field_temperature_K": null, "curie_weiss_temperature_K": 531, "model_keeps_the_order": false, "magnon_bandwidth_meV": null, "mean_spins_with_what_they_induce_μB": {"Mn": 2.78}, "chief_couplings": [{"pair": "Mn–Mn", "distance_Å": 2.91, "neighbours": 2, "spins": "opposed", "J_meV": 56.4}, {"pair": "Mn–Mn", "distance_Å": 3.77, "neighbours": 1, "spins": "parallel", "J_meV": 12.6}, {"pair": "Mn–Mn", "distance_Å": 3.86, "neighbours": 2, "spins": "parallel", "J_meV": 30.2}, {"pair": "Mn–Mn", "distance_Å": 4.65, "neighbours": 2, "spins": "opposed", "J_meV": -30.8}, {"pair": "Mn–Mn", "distance_Å": 4.71, "neighbours": 4, "spins": "opposed", "J_meV": -30.7}, {"pair": "Mn–Mn", "distance_Å": 5.4, "neighbours": 2, "spins": "parallel", "J_meV": 22.6}, {"pair": "Mn–Mn", "distance_Å": 5.67, "neighbours": 1, "spins": "parallel", "J_meV": 26.2}]}, "ground_state": {"method": "r²SCAN", "program": "dft", "energy_above_hull_meV_per_atom": 38, "magnetic_order": "antiferromagnetic"}, "notes_on_the_results": {"notes": ["In this calculation it is a metal.", "All of one atom's couplings add up to: Mn +195 meV. In such a sum each counts as positive where it favours this order. The model fades them out between 12 and 24 Å, and each sum is of the faded ones, though the chief couplings are given whole. In the model, parallel spins lie 29 meV per spin above this order, with the structure held.", "Cooled in UppASD, the model ends in another collinear order, 49 meV per spin below this order. That gain is 33.5% of the cooled state's energy. In that state the Mn–Mn pairs at 2.91 Å that are opposed in this order have a mean cosine of +1.00, and the Mn–Mn pairs at 5.40 Å that are parallel in this order have a mean cosine of −1.00.", "In a classical Monte Carlo (UppASD) the cooled state orders at 760 K, against 1130 K in mean field. Since that state isn't the collinear order that was calculated, neither of its temperatures is given as a value. Couplings from small turns may not hold so far from the calculated order, so they suggest only that turning some spins would lower it.", "The response is on a k-mesh of 432 points, with a smearing of 0.1 eV.", "A metal's distant couplings converge slowly. In our test on 142 metals of up to 16 atoms, by the force theorem, a k-mesh 1.5 times as fine, with the couplings faded out by 36 Å, changed the mean-field temperature by a median 1%. It changed those stiffnesses and magnon speeds that we would give as values by a median 3%, and one in ten by over 14%, and it reversed the order's stability against small turns in 9 of the metals.", "The remaining notes are on the crystal's structure and ground state.", "The crystal's relaxation began in space group R-3m with 7 atoms in the primitive cell, and didn't keep that symmetry.", "Another structure of this formula, one built by analogy with a form of Co₂Al₅, in space group P6_3/mmc, lies 26 meV per atom below the crystal."]}, "run_times": {"this_property": ["r²SCAN single point (14 atoms, 80 k-points, spin-polarised, light settings): 10 s on 4 vCPUs (Intel Xeon).", "r²SCAN single point with exchange couplings (14 atoms, 432 k-points, spin-polarised): 5.2 min on 16 vCPUs (Intel Xeon).", "UppASD, classical Heisenberg Monte Carlo temperature scan with the model's ground state (4 spins and 2,298 couplings per cell, supercells of some thousands of spins): 6.1 min on 4 vCPUs (AMD EPYC).", "Together these used 1.8 vCPU-hours."]}}